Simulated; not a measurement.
{"formula": "IrN2", "space_group": "P2_1/c", "property": "Seebeck coefficient against doping and temperature", "of": {"carriers": "electrons"}, "method": {"name": "Boltzmann equation at a constant relaxation time, on HSE06's bands with spin–orbit coupling, as our own script fitted them to its levels and r²SCAN's", "program": "The DFT code and BoltzTraP2 26.3.1", "known_error": "In our tests on 16 doped crystals with gaps under 1 eV in r²SCAN, it missed 66 measured coefficients by 20 μV/K in the median, and nine in ten by under 70."}, "notes": ["BoltzTraP2 interpolated the bands from 637 k-points that symmetry leaves distinct, and misses further points near the edges by about 1 meV.", "Each mass is that of one parabolic band with as many electrons and the same conductivity or Seebeck coefficient. Those are of the electrons alone, and count the undoped crystal's own among them.", "The values without an axis are for grains of all orientations side by side. In so low a symmetry the axes are the conductivity's principal ones, which are found anew at each doping and temperature.", "While one sign of carrier conducts, the coefficient depends on how the relaxation time changes with energy, and not on its length. The second set of values has scattering in proportion to the density of states, which in doped crystals missed measurements by more, nearly always falling short, and sometimes had the wrong sign.", "Doping only moves the Fermi level in the static crystal's bands, which is crude at 10²¹ per cm³. Phonon drag and polarons are left out, and whether the crystal can be so doped or so heated isn't calculated."], "caution": "Some of these results are doubtful; see the notes after them.", "values": {"net_doping_per_cm3": [1e+18, 1e+19, 1e+20, 1e+21], "seebeck_coefficient_microvolt_per_K": {"300 K": [-656, -458, -263, -96], "600 K": [-747, -549, -352, -169], "900 K": [-337, -598, -409, -220]}, "seebeck_coefficient_with_scattering_by_density_of_states_microvolt_per_K": {"300 K": [-610, -412, -219, -55], "600 K": [-692, -495, -298, -117], "900 K": [157, -524, -356, -171]}, "seebeck_coefficient_by_axis_microvolt_per_K": {"best conducting": {"300 K": [-648, -450, -254, -86], "600 K": [-733, -535, -338, -156], "900 K": [-596, -591, -396, -211]}, "second": {"300 K": [-669, -471, -276, -110], "600 K": [-767, -569, -372, -187], "900 K": [-274, -615, -428, -234]}, "third": {"300 K": [-684, -486, -289, -109], "600 K": [-754, -557, -359, -164], "900 K": [309, -553, -395, -199]}}, "conductivity_over_relaxation_time_1e18_per_ohm_m_s": {"300 K": [0.019, 0.19, 1.9, 17], "600 K": [0.016, 0.16, 1.6, 15], "900 K": [0.023, 0.15, 1.4, 14]}, "conductivity_over_relaxation_time_by_axis_1e18_per_ohm_m_s": {"best conducting": {"300 K": [0.036, 0.36, 3.5, 29], "600 K": [0.028, 0.28, 2.8, 24], "900 K": [0.03, 0.23, 2.3, 21]}, "second": {"300 K": [0.018, 0.18, 1.8, 18], "600 K": [0.018, 0.18, 1.8, 17], "900 K": [0.029, 0.17, 1.7, 17]}, "third": {"300 K": [0.0031, 0.032, 0.32, 3.5], "600 K": [0.0032, 0.032, 0.32, 3.1], "900 K": [0.0092, 0.029, 0.28, 2.6]}}, "undoped_seebeck_coefficient_microvolt_per_K": {"600 K": 518, "900 K": 373}, "undoped_seebeck_coefficient_with_scattering_by_density_of_states_microvolt_per_K": {"600 K": 846, "900 K": 558}, "undoped_seebeck_coefficient_by_axis_microvolt_per_K": {"best conducting": {"600 K": 612, "900 K": 440}, "second": {"600 K": -62, "900 K": -49}, "third": {"600 K": 949, "900 K": 691}}, "undoped_conductivity_over_relaxation_time_1e18_per_ohm_m_s": {"600 K": 0.00033, "900 K": 0.023}, "undoped_conductivity_over_relaxation_time_by_axis_1e18_per_ohm_m_s": {"best conducting": {"600 K": 0.00043, "900 K": 0.033}, "second": {"600 K": 0.00027, "900 K": 0.019}, "third": {"600 K": 0.00027, "900 K": 0.018}}, "undoped_carriers_of_each_sign_per_cm3": {"600 K": 5100000000000000.0, "900 K": 4.1e+17}, "fermi_level_above_the_conduction_band_bottom_eV": {"300 K": [-0.14, -0.08, -0.01, 0.09], "600 K": [-0.33, -0.21, -0.09, 0.06], "900 K": [-0.53, -0.36, -0.18, 0.01]}, "conductivity_mass_in_electron_masses": {"300 K": [1.5, 1.5, 1.5, 1.7], "600 K": [1.7, 1.7, 1.7, 1.9], "900 K": [1.9, 1.9, 2.0, 2.1]}, "seebeck_mass_in_electron_masses": {"300 K": [3.5, 3.5, 3.5, 3.4], "600 K": [3.6, 3.6, 3.6, 3.6], "900 K": [3.7, 3.7, 3.7, 3.8]}, "highest_power_factor_over_relaxation_time_1e10_W_per_m_K2_s": {"300 K": 17, "600 K": 42, "900 K": 66}, "doping_at_that_power_factor_per_cm3": {"300 K": 4e+20, "600 K": 1e+21, "900 K": 1e+21}, "seebeck_coefficient_at_that_power_factor_microvolt_per_K": {"300 K": -152, "600 K": -169, "900 K": -220}, "gap_of_these_bands_eV": 1.1}, "structure": {"cell": {"a": 4.837, "b": 4.899, "c": 4.877, "beta": 108.02}, "sites": [["Ir", "4e", 0.2327, 0.0004, 0.2203], ["N", "4e", 0.185, 0.0977, 0.7999], ["N", "4e", 0.3249, 0.5869, 0.1585]], "relaxed_in": "r²SCAN", "starting_structure": "a calculated one from the Open Quantum Materials Database"}, "ground_state": {"method": "r²SCAN", "program": "dft", "energy_above_hull_meV_per_atom": 323, "magnetic_order": "none"}, "notes_on_the_results": {"notes": ["The bands are r²SCAN's, corrected by a fit to HSE06's own levels at 46 k-points. Near the edges the fit misses a point that is left out of it by about 4 meV, on average.", "The bands have a gap of 1.10 eV, against a gap of 0.46 eV in r²SCAN with spin–orbit coupling.", "Within 0.3 eV of their bottom, the conduction bands have minima at a point near k = (0.07, 0, −0.26) (2 valleys) and at a point near k = (0.01, 0.5, −0.18) (2 valleys, 0.20 eV higher). Here k is in the reciprocal axes of the conventional cell. Valleys with a barrier of under 15 meV between them count as one.", "The undoped crystal's own electrons and holes change the coefficient by 10 μV/K or more up to 10¹⁸ per cm³ at 900 K, and the second set's often at heavier doping and lower temperature too. Those values hang on the gap, and on giving electrons and holes the same relaxation time.", "The undoped values hang on the gap, and the coefficient above all on the assumption that electrons and holes have the same relaxation time. At 600 K they hold only for a perfect crystal, since a real one's defects can outnumber so few carriers. At 600 K the coefficient can be tens of μV/K off, since the sums count no state over 18 kT from the Fermi level. At 300 K the gap is too wide for the sums to give them.", "The highest power factor is sought among the dopings of 10¹⁷ to 10²¹ per cm³ that give the coefficient the carriers' own sign, and leave the Fermi level within 0.5 eV of the gap. At 600 and 900 K it is still rising at one of those limits.", "The remaining notes are on the crystal's structure and ground state.", "Learned potentials relaxed some other structures of this formula and put them higher, and DFT didn't calculate them, so one may still be lower.", "At its size, the gap in r²SCAN is typically 20 to 40% too narrow, by our tests, and can be under half the real one."]}, "run_times": {"this_property": ["r²SCAN+SOC single point with band energies, 9 runs (12 atoms, 150 k-points): from 9 s (bands at 14 k-points) to 29 s (bands at 132 k-points) on 16 vCPUs (AMD EPYC), summing to 2.8 min.", "Gaussian-process model of a hybrid's correction to the bands, 3 runs: 1 to 2 s each on 4 vCPUs (AMD EPYC), summing to 5 s.", "HSE06+SOC single point with band energies, 2 runs (12 atoms, 36 k-points, light settings): 73 s (bands at 14 k-points) and 87 s (bands at 18 k-points) on 16 vCPUs (AMD EPYC).", "BoltzTraP2, band interpolation and Boltzmann transport (12 atoms, 6 bands, 637 irreducible k-points): 10 s on 4 vCPUs (AMD EPYC).", "BoltzTraP2, band interpolation and search for valleys (12 atoms, 6 bands, 637 irreducible k-points): 8 s on 4 vCPUs (AMD EPYC).", "Together these used 88 vCPU-minutes."]}}